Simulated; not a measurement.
{"series": "added HX (3.4 per nm², or 3/16 for each (1×1) cell of the unreconstructed face), on diamond(111), with one H on each top C atom", "what_changes": "the halogen X", "about": "These values are gathered from the members' own records, and the series may have further members that aren't given here. A pair of members is compared in the methods that have both. The methods disagree on it if two put it in opposite orders, each by more than any stated margin, and it's otherwise too close to tell if one is within that margin. Signs are counted likewise. A percentage is null where the mean size is within the margin. Agreement between methods doesn't show that they're right.", "quantities": [{"quantity": "the mean energy of HX(g) → HX(surface, split or whole), in eV", "methods_and_checks": ["r²SCAN+rVV10, on the lowest structures that a search on learned potentials and DFT's relaxations found. A mean or a change counts from the starting surface. RPBE, rev-vdW-DF2 and HSE06 are single points on the r²SCAN+rVV10 structures and lattice, and of those only rev-vdW-DF2 has dispersion. The cell keeps the untreated lattice, so a modified layer can be strained. Energies have no zero-point, thermal or spin–orbit terms, and none is a barrier. Against measurements, r²SCAN+rVV10 overbound atoms on metals by a mean 12% of their bonds (28% for halogens), where RPBE erred by 5%, and its shifts of levels were off by 38%. Both missed our marks. No binding energy was checked on a semiconductor."], "members": [{"member": "F", "note": "Back bonds broken in the cell: 1. Added atoms that lie beneath a neighbour, other than H on N, O or a halogen: 0. Still whole: 2 of the 3 HF. A whole HF that only dispersion holds didn't count, and would probably be lower.", "r²SCAN+rVV10": 0.57, "RPBE": 0.85, "rev-vdW-DF2": 0.62, "HSE06": 0.78}, {"member": "Cl", "note": "Back bonds broken in the cell: 1. Added atoms that lie beneath a neighbour, other than H on N, O or a halogen: 0. Still whole: 2 of the 3 HCl. A whole HCl that only dispersion holds didn't count, and would probably be lower.", "r²SCAN+rVV10": 0.72, "RPBE": 1.04, "rev-vdW-DF2": 0.72, "HSE06": 0.97}], "agreement": {"margin": 0.03, "all methods": {"on_each_member's_sign": {"agree": 2, "disagree": 0}, "on_each_pair's_order": {"agree": 1, "disagree": 0}}, "RPBE against r²SCAN+rVV10": {"on_each_member's_sign": {"agree": 2, "disagree": 0}, "on_each_pair's_order": {"agree": 1, "disagree": 0}, "mean_difference": 0.3, "mean_absolute_difference_as_percent_of_the_mean_size": 46.5, "mean_absolute_difference_in_changes_between_members_as_percent_of_their_mean_size": 26.7}, "rev-vdW-DF2 against r²SCAN+rVV10": {"on_each_member's_sign": {"agree": 2, "disagree": 0}, "on_each_pair's_order": {"agree": 1, "disagree": 0}, "mean_difference": 0.025, "mean_absolute_difference_as_percent_of_the_mean_size": 3.9, "mean_absolute_difference_in_changes_between_members_as_percent_of_their_mean_size": 33.3}, "HSE06 against r²SCAN+rVV10": {"on_each_member's_sign": {"agree": 2, "disagree": 0}, "on_each_pair's_order": {"agree": 1, "disagree": 0}, "mean_difference": 0.23, "mean_absolute_difference_as_percent_of_the_mean_size": 35.7, "mean_absolute_difference_in_changes_between_members_as_percent_of_their_mean_size": 26.7}}}, {"quantity": "the rise of the vacuum level over the slab's inside, in eV", "methods_and_checks": ["r²SCAN+rVV10, on the lowest structures that a search on learned potentials and DFT's relaxations found. A mean or a change counts from the starting surface. RPBE, rev-vdW-DF2 and HSE06 are single points on the r²SCAN+rVV10 structures and lattice, and of those only rev-vdW-DF2 has dispersion. The cell keeps the untreated lattice, so a modified layer can be strained. Energies have no zero-point, thermal or spin–orbit terms, and none is a barrier. Against measurements, r²SCAN+rVV10 overbound atoms on metals by a mean 12% of their bonds (28% for halogens), where RPBE erred by 5%, and its shifts of levels were off by 38%. Both missed our marks. No binding energy was checked on a semiconductor. A rebuilt layer's shift of levels depends on the structure that its search ended in, which all the methods share. In 76 such layers a second search moved it by a mean 22% (0.24 eV) in r²SCAN+rVV10, and by up to 2 eV, with a change of sign. It moved 78 plain overlayers' shifts by a mean 4%, and seven of those by 0.05 to 0.5 eV."], "members": [{"member": "F", "RPBE": 0.96, "rev-vdW-DF2": 0.94, "HSE06": 1.01}, {"member": "Cl", "RPBE": 1.04, "rev-vdW-DF2": 0.99, "HSE06": 1.07}]}]}